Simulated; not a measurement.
{"title": "On fluorinated β-Ga₂O₃(010), with 11.6 F per nm², one Ga atom takes 1 dmae in exchange for the surface's halide", "sort": "ligand exchange", "process": "A model of a step in thermal atomic layer etching. Materials and reagents are varied systematically, so this pair needn't be a known or workable etch.", "surface": "fluorinated β-Ga₂O₃(010), with 11.6 F per nm². The reacting atom is one of the top Ga atoms, chosen for its bonds to F. It starts with 3 F and 2 O as neighbours, of which no F is terminal.", "notation": "Each energy is that of its equation's right side less the left, so it's negative where energy is released. What isn't in square brackets is a gas. dmae is 2-dimethylaminoethoxide.", "series": [{"series": "On fluorides and fluorinated surfaces, a metal atom takes 1 dmae in exchange for the surface's halide", "what_changes": "the surface", "here": "fluorinated β-Ga₂O₃(010), with 11.6 F per nm²"}, {"series": "On fluorinated β-Ga₂O₃(010), with 11.6 F per nm², one Ga atom takes 1 of an anionic ligand in exchange for the surface's halide", "what_changes": "the ligand", "here": "dmae"}, {"series": "On fluorinated β-Ga₂O₃(010), with 11.6 F per nm², one Ga atom takes one dmae after another", "what_changes": "their number", "here": 1}], "method": {"slab": "The slab was cut from the bulk crystal, with 6 planes, of which the lowest 2 are held. Some of the top layer's O were each exchanged for two F, at places that were sought with the learned potential PET-MAD and ranked in r²SCAN+rVV10. Its back has the same ending, which is held too. For this record DFT relaxed all but the 48 held atoms of the slab's 136 (Ga₄₈O₅₆F₃₂), in a periodic cell of 11.59 by 12.21 Å at 104° (1.37 nm²) that is 30 Å high.", "dft": "Plane-wave PAW DFT in our DFT code, with a cutoff of 570 eV (around which the plane waves fade out), the Γ point alone, Gaussian smearing of 0.02 eV and a dipole correction. Each gas is one molecule in a box, at the same cutoff. Structures were converged on r²SCAN+rVV10's own forces, to 0.03 eV/Å unless a doubt says otherwise, by our optimiser, in which a learned potential only chooses the next point. Each energy is then a single point with a search for lower electronic states, magnetic ones included. The values in HSE06-D3(BJ), rev-vdW-DF2, RPBE and ωB97M-V are such single points on r²SCAN+rVV10's structures, and not those methods' own minima or saddles. RPBE has no dispersion term, so can put a state that dispersion binds, as it does a large adsorbed molecule, far too high.", "search": "Each changed surface was searched with the potential PET-MAD-S 1.6, learned from r²SCAN without spin, with D3(BJ) added, in 144 to 624 relaxations from random starts, short hot dynamics, ligands placed anew and hops of anions. Only forms in which every ligand is whole and bonded to the reacting atom, and no other metal atom has moved by over 1.6 Å, were counted. Those counts include a deeper search, from new starts and with more moves of anions, for the surface without its Ga atom and 3 F. The vacancy was also searched without the limit on moves. Molecules' shapes and spins were searched with the learned potential OrbMol-v2. DFT relaxed the lowest one or few of each, and its own lowest is given. A lower form may exist."}, "known_errors": ["This sort missed our check against the temperatures at which chlorosilanes and TiCl₄ begin to etch fluoride powders, which tests only an order. Over 17 cases, the energy of an atom's whole removal from one flat face in r²SCAN+rVV10 put 28 of 38 like pairs (74%) in the measured order, where the mark was 75% and chance gives 50%. Those cases rest on seven slabs, and no other ligand or sort of surface was tested.", "A search with twice the effort and another seed led DFT to a form of one of the changed surfaces over 0.1 eV lower in 11 of 46 repeated cases (by up to 1.33 eV). Those repeats were made without any deeper search. On halides, slabs with 1.5 to 2.1 times the atoms changed 12 cases' energies by 0.076 eV on average (2.1% of their mean size), and by at most 0.22. VASP, on the same structures and where it found the same total moments, changed 26 cases' energies by 0.035 eV on average (1.3% of their mean size), and by at most 0.18. A finer k-mesh changed 24 cases' energies by 0.007 eV on average (0.2% of their mean size), and by at most 0.08.", "With two or more ligands on the atom, one search alone can miss a far lower form. ", "Molecules and crystals passed our check of the changes between like cases, against measured or tabulated enthalpies, which include the vibrations that these energies lack. r²SCAN+rVV10's mean errors, with their shares of the enthalpies' mean size, were 0.17 eV (5%) for 19 sublimations of halides, 0.10 eV (9%) for 13 gaseous dimers and adducts, 0.31 eV (33%) for 9 gas reactions that each exchange two to four F for Cl (half of it from InF₃ alone) and 0.33 eV (35%) for 4 reactions that form gaseous acetylacetonates. In the first two groups its values mostly lie above the enthalpies. On r²SCAN+rVV10's structures the four shares were 4, 8, 50 and 52% in HSE06-D3(BJ); 11, 10, 39 and 46% in rev-vdW-DF2; 43, 42, 41 and 53% in RPBE; 4, 5, 35 and 24% in ωB97M-V.", "Energies are electronic ones, extrapolated to no smearing, with no zero-point, thermal or entropy terms and no spin–orbit coupling. They hold for this slab and coverage, and the slab's size wasn't varied for this case.", "These are differences between minima. No barrier was calculated, nor any decomposition of the ligands, and each gas is the one written molecule, though some would condense or form larger ones."], "values": [{"quantity": "energy to take up the last ligand from its acid", "definition": "[the starting surface] + Hdmae → [the surface with 1 dmae on its Ga atom and 1 F fewer] + HF", "eV": {"r²SCAN+rVV10": -1.65, "HSE06-D3(BJ)": -1.62, "rev-vdW-DF2": -1.5, "RPBE": -0.43, "ωB97M-V": -1.7}, "agreement": "The 4 methods with dispersion agree on the sign, and span 0.20 eV, or 12% of r²SCAN+rVV10's value. RPBE, without dispersion, has the same sign as r²SCAN+rVV10."}, {"quantity": "energy for the atom to leave with its ligands", "definition": "[the surface with 1 dmae on its Ga atom and 1 F fewer] → [the surface without its Ga atom and 3 F] + GaF₂(dmae)", "eV": {"r²SCAN+rVV10": 5.53, "HSE06-D3(BJ)": 4.95, "rev-vdW-DF2": 4.53, "RPBE": 2.0, "ωB97M-V": 5.54}, "agreement": "The 4 methods with dispersion agree on the sign, and span 1.01 eV, or 18% of r²SCAN+rVV10's value. RPBE, without dispersion, has the same sign as r²SCAN+rVV10."}, {"quantity": "energy for the atom to leave as its plain halide", "definition": "[the starting surface] → [the surface without its Ga atom and 3 F] + GaF₃", "eV": {"r²SCAN+rVV10": 4.97, "HSE06-D3(BJ)": 4.35, "rev-vdW-DF2": 3.98, "RPBE": 2.21, "ωB97M-V": 4.9}, "agreement": "The 4 methods with dispersion agree on the sign, and span 0.99 eV, or 20% of r²SCAN+rVV10's value. RPBE, without dispersion, has the same sign as r²SCAN+rVV10."}, {"quantity": "energy of the whole removal from this site", "definition": "[the starting surface] + Hdmae → [the surface without its Ga atom and 3 F] + GaF₂(dmae) + HF", "eV": {"r²SCAN+rVV10": 3.87, "HSE06-D3(BJ)": 3.33, "rev-vdW-DF2": 3.03, "RPBE": 1.57, "ωB97M-V": 3.84}, "agreement": "The 4 methods with dispersion agree on the sign, and span 0.84 eV, or 22% of r²SCAN+rVV10's value. RPBE, without dispersion, has the same sign as r²SCAN+rVV10."}, {"quantity": "energy of the vacancy's healing", "definition": "[the surface without its Ga atom and 3 F] → [the surface without its Ga atom and 3 F, with its other metal atoms free to change sites]", "eV": {"r²SCAN+rVV10": -1.22, "HSE06-D3(BJ)": -1.05, "rev-vdW-DF2": -0.94, "RPBE": -0.64, "ωB97M-V": -1.12}, "agreement": "The 4 methods with dispersion agree on the sign, and span 0.28 eV, or 23% of r²SCAN+rVV10's value. RPBE, without dispersion, has the same sign as r²SCAN+rVV10."}], "notes": ["The energies of leaving and removal are to the vacancy at the atom's own site. Adding the energy of healing gives them once its neighbours have moved."], "states": {"about": "All of these are r²SCAN+rVV10's, unless a key names another method. An atom's number is its place in the cell, and a bonded neighbour is any atom within about 1.3 times the sum of the covalent radii. A slab's gap and edges are those of the whole thin slab at its k-points, surface states and underside included, so they aren't the material's own. Where a molecule has no bound empty level, its LUMO is a state of its box. The dipole is the whole cell's, and is positive where its positive end is on top. Numbers differ from state to state. Positions are those of the reacting atom, its ligands and their bonded neighbours, or of the atoms around a vacancy, with the vacuum along +z.", "each": [{"state": "the starting surface", "formula": "Ga₄₈O₅₆F₃₂", "bonded_neighbours_Å": {"Ga125": "O102 1.85, O116 1.87, F109 1.93, F131 1.94, F129 1.98"}, "bonds_that_tie_it_to_the_surface_Å": {"Ga125": [1.85, 1.87, 1.93, 1.94, 1.98]}, "bader_charges_e": {"Ga125": 2.11}, "gap_eV": {"r²SCAN+rVV10": 3.34, "HSE06-D3(BJ)": 4.58}, "band_edges_from_the_vacuum_eV": {"r²SCAN+rVV10": {"highest_filled": -8.92, "lowest_empty": -5.59}, "HSE06-D3(BJ)": {"highest_filled": -9.83, "lowest_empty": -5.24}}, "dipole_e_Å": 0.0, "positions_Å": "O102 4.33 -0.01 13.62; F109 5.69 2.14 14.81; O116 2.88 2.11 14.84; Ga125 4.26 0.91 15.23; F129 5.79 0.00 16.08; F131 2.89 0.00 16.27"}, {"state": "the surface with 1 dmae on its Ga atom and 1 F fewer", "formula": "Ga₄₈C₄H₁₀NO₅₇F₃₁", "other_starts_relaxed_by_dft_lie_higher_by_eV": [0.0, 0.0, 0.16], "bonded_neighbours_Å": {"Ga125": "O116 1.92, O102 1.95, O136 2.19, F109 1.97, F130 2.07, N139 2.11"}, "bonds_that_tie_it_to_the_surface_Å": {"Ga125": [1.92, 1.95, 1.97, 2.07]}, "ligands'_bonds_to_metal_atoms_Å": ["dmae: O136–Ga125 2.19, O136–Ga126 1.86, N139–Ga125 2.11"], "rise_from_its_starting_place_Å": 0.26, "bader_charges_e": {"Ga125": 2.02, "O136": -1.2, "N139": -1.07, "sum over the ligands": -0.41}, "gap_eV": {"r²SCAN+rVV10": 3.3, "HSE06-D3(BJ)": 4.55}, "band_edges_from_the_vacuum_eV": {"r²SCAN+rVV10": {"highest_filled": -7.49, "lowest_empty": -4.19}, "HSE06-D3(BJ)": {"highest_filled": -8.38, "lowest_empty": -3.84}}, "dipole_e_Å": 1.01, "positions_Å": "O102 4.34 0.05 13.79; F109 5.75 2.14 14.84; O116 2.85 2.15 14.92; Ga125 4.28 0.99 15.49; Ga126 7.36 -0.96 15.20; F130 2.68 -0.05 16.29; O136 5.97 -0.21 16.19; C137 6.04 -0.43 17.60; C138 4.81 0.20 18.21; N139 4.51 1.49 17.53; C140 3.29 2.06 18.16; C141 5.65 2.43 17.75; H142 6.04 -1.50 17.82; H143 6.95 0.01 17.99; H144 4.96 0.39 19.28; H145 3.94 -0.44 18.09; H146 3.49 2.19 19.23; H147 2.47 1.36 18.03; H148 3.06 3.01 17.71; H149 5.39 3.40 17.35; H150 5.84 2.50 18.82; H151 6.54 2.06 17.24"}, {"state": "Hdmae", "formula": "C₄H₁₁NO", "bonded_neighbours_Å": {"H1": "O2 0.97"}, "bader_charges_e": {"H1": 0.57, "O2": -1.14, "N5": -1.05}}, {"state": "HF", "formula": "HF", "bonded_neighbours_Å": {"H1": "F2 0.92"}, "bader_charges_e": {"H1": 0.72, "F2": -0.72}}, {"state": "the surface without its Ga atom and 3 F", "formula": "Ga₄₇O₅₆F₂₉", "other_starts_relaxed_by_dft_lie_higher_by_eV": [0.31], "bonded_neighbours_Å": {"Ga125": "F129 1.74, O103 1.90, O102 1.94, O115 1.96, O113 2.07", "O115": "Ga117 1.78, Ga99 1.89, Ga125 1.96", "O102": "Ga81 1.84, Ga98 1.87, Ga125 1.94", "Ga117": "F131 1.72, F110 1.94, O115 1.78, O90 1.88", "F129": "Ga125 1.74", "F127": "Ga124 1.72", "Ga97": "O112 1.91, O101 1.92, O85 1.93, O105 2.07, O73 2.13, F110 1.94", "Ga124": "F127 1.72, F109 1.87, O114 1.83, O101 1.87"}, "gap_eV": {"r²SCAN+rVV10": 3.19, "HSE06-D3(BJ)": 4.46}, "dipole_e_Å": -0.48, "positions_Å": "Ga97 4.27 13.74 13.60; O102 1.35 11.76 13.66; O115 -0.17 13.72 14.86; Ga117 1.11 14.94 15.05; Ga124 4.48 10.82 15.21; Ga125 -0.06 11.77 14.98; F127 4.19 11.77 16.62; F129 -0.16 11.69 16.72"}, {"state": "GaF₂(dmae)", "formula": "GaC₄H₁₀NOF₂", "bonded_neighbours_Å": {"Ga1": "F2 1.76, F3 1.76, O4 1.81, N7 2.05"}, "bader_charges_e": {"Ga1": 1.99, "F2": -0.75, "F3": -0.75, "O4": -1.18, "N7": -1.11}, "homo_lumo_gap_eV": {"r²SCAN+rVV10": 5.75, "HSE06-D3(BJ)": 6.57}, "positions_Å": "Ga1 7.43 9.50 9.11; F2 6.36 9.09 10.45; F3 8.47 10.86 9.47; O4 6.82 9.25 7.43; C5 7.54 8.24 6.78; C6 8.04 7.19 7.78; N7 8.69 7.89 8.93; C8 10.05 8.35 8.58; C9 8.73 7.04 10.13; H10 6.89 7.73 6.06; H11 8.38 8.65 6.21; H12 7.18 6.65 8.19; H13 8.73 6.48 7.33; H14 10.00 8.99 7.69; H15 10.45 8.94 9.40; H16 10.70 7.49 8.38; H17 7.71 6.77 10.42; H18 9.31 6.13 9.93; H19 9.19 7.59 10.94"}, {"state": "GaF₃", "formula": "GaF₃", "bonded_neighbours_Å": {"Ga1": "F4 1.72, F2 1.72, F3 1.72"}, "bader_charges_e": {"Ga1": 2.07, "F4": -0.69}}, {"state": "the surface without its Ga atom and 3 F, with its other metal atoms free to change sites", "formula": "Ga₄₇O₅₆F₂₉", "other_starts_relaxed_by_dft_lie_higher_by_eV": [0.27, 0.5], "bonded_neighbours_Å": {"Ga124": "O112 1.88, O114 1.89, O102 1.91, O103 1.95, F127 1.94", "O114": "Ga116 1.81, Ga124 1.89, Ga99 1.94", "O102": "Ga81 1.82, Ga98 1.89, Ga124 1.91", "Ga116": "F130 1.72, F126 1.92, O114 1.81, O90 1.85", "F127": "Ga125 1.87, Ga124 1.94", "Ga97": "O85 1.89, O111 1.89, O101 1.93, O105 2.02, O73 2.20, F126 1.94", "Ga98": "O86 1.87, O112 1.88, O102 1.89, O107 1.96, O74 1.98", "Ga125": "F128 1.86, F127 1.87, F110 1.90, F109 1.90, O103 2.02, O104 2.03"}, "gap_eV": {"r²SCAN+rVV10": 3.37, "HSE06-D3(BJ)": 4.61}, "dipole_e_Å": -0.31}]}, "run_times": ["r²SCAN+rVV10 relaxation in our DFT code, with the learned potential PET-MAD choosing the steps, 11 runs (132 to 151 atoms): 33 to 431 s each on 16 vCPUs (AMD EPYC, Intel Xeon).", "r²SCAN+rVV10 single point in our DFT code, with a search for lower electronic states, 11 runs (132 to 151 atoms): 56 to 449 s each on 16 vCPUs (AMD EPYC, Intel Xeon).", "search for low forms with the learned potential PET-MAD and D3(BJ), 3 runs (132 to 151 atoms): 1,571 to 3,575 s each on 16 vCPUs (AMD EPYC, Intel Xeon).", "search for low forms with the learned potential PET-MAD and D3(BJ), 3 runs (132 to 136 atoms): 1,759 to 1,982 s each on 32 vCPUs (AMD EPYC, Intel Xeon).", "rev-vdW-DF2 single point in our DFT code, with a search for lower electronic states, 4 runs (132 to 151 atoms): 44 to 192 s each on 16 vCPUs (AMD EPYC, Intel Xeon).", "RPBE single point in our DFT code, with a search for lower electronic states, 4 runs (132 to 151 atoms): 32 to 128 s each on 16 vCPUs (AMD EPYC, Intel Xeon).", "HSE06-D3(BJ) single point in our DFT code, with a search for lower electronic states, 3 runs (132 to 136 atoms): 14 to 20 s each on one H200.", "ωB97M-V single point in our DFT code, with a search for lower electronic states, 3 runs (132 to 136 atoms): 28 to 46 s each on one H200.", "HSE06-D3(BJ) single point in our DFT code, with a search for lower electronic states (151 atoms): 20 s on one H100.", "ωB97M-V single point in our DFT code, with a search for lower electronic states (151 atoms): 48 s on one H100.", "search for a molecule's low forms with the learned potential OrbMol-v2, 4 runs (2 to 19 atoms): 16 to 43 s each on 8 vCPUs (AMD EPYC, Intel Xeon).", "r²SCAN+rVV10 relaxation of a molecule in our DFT code, with the learned potential OrbMol-v2 choosing the steps, 4 runs (2 to 19 atoms): 12 to 83 s each on 16 vCPUs (AMD EPYC, Intel Xeon).", "r²SCAN+rVV10 single point of a molecule in our DFT code, with a search for lower electronic states, 3 runs (2 to 17 atoms): 29 to 51 s each on 8 vCPUs (AMD EPYC).", "rev-vdW-DF2 single point of a molecule in our DFT code, with a search for lower electronic states, 3 runs (2 to 17 atoms): 18 to 31 s each on 8 vCPUs (AMD EPYC).", "RPBE single point of a molecule in our DFT code, with a search for lower electronic states, 3 runs (2 to 17 atoms): 9 to 18 s each on 8 vCPUs (AMD EPYC).", "HSE06-D3(BJ) single point of a molecule in our DFT code, with a search for lower electronic states (17 atoms): 17 s on one H200.", "ωB97M-V single point of a molecule in our DFT code, with a search for lower electronic states (17 atoms): 19 s on one H200.", "HSE06-D3(BJ) single point of a molecule in our DFT code, with a search for lower electronic states, 2 runs (2 to 4 atoms): 19 to 23 s each on 8 vCPUs (AMD EPYC).", "ωB97M-V single point of a molecule in our DFT code, with a search for lower electronic states, 2 runs (2 to 4 atoms): 61 to 66 s each on 8 vCPUs (AMD EPYC).", "r²SCAN+rVV10 single point of a molecule in our DFT code, with a search for lower electronic states (19 atoms): 122 s on 16 vCPUs (Intel Xeon).", "rev-vdW-DF2 single point of a molecule in our DFT code, with a search for lower electronic states (19 atoms): 76 s on 16 vCPUs (Intel Xeon).", "RPBE single point of a molecule in our DFT code, with a search for lower electronic states (19 atoms): 28 s on 16 vCPUs (Intel Xeon).", "HSE06-D3(BJ) single point of a molecule in our DFT code, with a search for lower electronic states (19 atoms): 15 s on one H100.", "ωB97M-V single point of a molecule in our DFT code, with a search for lower electronic states (19 atoms): 19 s on one H100."]}